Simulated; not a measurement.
{"material": "amorphous Ta₂O₅", "defect": "In in place of Ta", "method": "These results are calculated by density functional theory, in the hybrid HSE06 unless a key names another functional. The film is modelled by 6 periodic cells, with no surface, which were chosen from 8 for a low energy and a wide gap. First the learned potential PET-MAD-S 1.6 quenched them from the melt at about 70 K/ps, with springs to keep hot anions from pairing. r²SCAN then aged each by keeping whichever of over 100 local disturbances lowered it, and r²SCAN+rVV10 relaxed it to zero stress. Plain r²SCAN then relaxed its atoms once more. Each site is a random Ta atom of a cell. The film only relaxes about the defect, and isn't melted or annealed with it, so an impurity that was there during growth may be bonded otherwise. Our plane-wave PAW DFT code relaxed each charge at fixed volume and spin, first in r²SCAN (500 eV) from distorted starts and from the neighbouring charges' structures, and then in HSE06 (450 eV) from the best of those, at Γ. Spin–orbit coupling and zero-point motion are left out. Charged cells have Kumagai and Oba's correction, and vertical levels that of Gake et al., both in our own code, with the film's dielectric constants from perturbation theory in r²SCAN, at Γ in one to three of its cells.", "known_error": "In our tests, mostly on vacancies, H and main-group guests in oxides and nitrides, a site's thermodynamic level in HSE06 moved by 0.05 eV in VASP at the same structures (root mean square), by 0.2 in a cell four times as large, and by 0.2 with 60% more starts, which moved a mean of six sites by 0.1. Most hardly moved, and a few by 1 eV or more. Those starts moved HSE06's vertical levels by 0.4 eV, and formation energies in both HSE06 and r²SCAN by 0.2, apart from two sites in Si₃N₄. Where we compared them, HSE06's gaps of such cells lay from about 1.5 eV under measured ones (SiO₂ and AlN) to about 1 over (Nb₂O₅), so whether a level near an edge is in a real film's gap isn't settled.", "check_against_measurements": "In HSE06, eleven vertical levels in amorphous oxides were 0.9 eV from measured absorption, photoemission and detrapping energies (root mean square), which misses our bar of 0.6, though an absorption also has the attraction that these leave out. The error in a change was 1.2 eV, against 2.1 for predicting none. HSE06's thermodynamic levels in two silicate glasses failed against redox potentials in melts: under 80% of pairs were in order, and changes were worse than predicting none. A melt compensates each charge and these cells don't, and the errors follow the defect's charge, by about 1 eV for each unit.", "definitions": "A level is the Fermi level at which two relaxed charges are equal in energy, whatever barrier lies between them. A vertical level keeps the atoms of its first charge, and has no attraction between electron and hole. Each method's edges are its own highest filled and lowest empty levels of the same cell with nothing added. They can be tail states, and they and the film's own traps can lie on the miscoordinated atoms that a fast quench leaves. U is the level at which a charge gains an electron less that at which it loses one. It is given only at sites where every carrier is on or beside the defect, and the spin on the In changes in both steps with no bond between anions made or broken, so its mean needn't be the difference of the mean levels. A carrier counts as spread if under about half of it lies in a sphere of 15 atoms' volume. So small a cell can't hold a shallow, hydrogen-like state. A state with no unpaired electron is spin-restricted. Each method has its own state of each charge, which is the lowest that it found, except that one with a spread carrier has to be 0.7 eV lower to count, and one with a carrier trapped elsewhere 0.5 eV. Charges that weren't tried can be lower, as the film itself can trap further carriers. A bond is any contact within 0.45 Å of the covalent radii's sum that no third atom bridges at over 80°. Formation energies have the Fermi level at the method's own valence edge, and exchange atoms with tetragonal In and bcc Ta. They leave out what the glass itself gained, where undoing the defect shows a gain. If the In held all the change, its formal valence would be the charge plus 5.", "charges_tried": ["0", "−1", "−2", "−3", "−4"], "sites": 6, "levels": [{"charges": "0/−1", "above_valence_edge_in_hse06_ev": {"mean": 2.31, "standard_deviation": 0.32, "sites": 6}, "below_conduction_edge_in_hse06_ev": {"mean": 2.57, "standard_deviation": 0.32, "sites": 6}, "above_valence_edge_by_site_in_hse06_ev": [2.16, 1.81, 2.33, 2.28, 2.6, 2.69], "above_valence_edge_where_all_carriers_are_on_or_beside_the_defect_in_hse06_ev": {"mean": 2.23, "standard_deviation": 0.29, "sites": 5}, "above_valence_edge_in_r2scan_ev": {"mean": 1.44, "standard_deviation": 0.43, "sites": 6}, "notes_on_hse06": ["At 5 of the 6 sites the spin changes on the atoms beside the In, and hardly on the In itself.", "At 1 of the 6 sites a carrier lies mainly on the film's atoms beyond the defect's first neighbours at charge 0 and −1, in a trap that the film has anyway or that the defect made."]}, {"charges": "−1/−2", "above_valence_edge_in_hse06_ev": {"mean": 1.47, "standard_deviation": 0.16, "sites": 6}, "below_conduction_edge_in_hse06_ev": {"mean": 3.41, "standard_deviation": 0.14, "sites": 6}, "above_valence_edge_by_site_in_hse06_ev": [1.56, 1.47, 1.16, 1.56, 1.45, 1.62], "above_valence_edge_where_all_carriers_are_on_or_beside_the_defect_in_hse06_ev": {"mean": 1.44, "standard_deviation": 0.16, "sites": 5}, "above_valence_edge_in_r2scan_ev": {"mean": 0.71, "standard_deviation": 0.17, "sites": 6}, "notes_on_hse06": ["At 5 of the 6 sites the spin changes on the atoms beside the In, and hardly on the In itself.", "At 1 of the 6 sites a carrier lies mainly on the film's atoms beyond the defect's first neighbours at charge −1, in a trap that the film has anyway or that the defect made."]}, {"charges": "−2/−3", "above_valence_edge_in_hse06_ev": {"mean": 4.76, "standard_deviation": 0.09, "sites": 6}, "below_conduction_edge_in_hse06_ev": {"mean": 0.13, "standard_deviation": 0.08, "sites": 6}, "above_valence_edge_by_site_in_hse06_ev": [4.8, 4.72, 4.71, 4.89, 4.82, 4.62], "above_valence_edge_where_all_carriers_are_on_or_beside_the_defect_in_hse06_ev": {"mean": 4.77, "standard_deviation": 0.1, "sites": 5}, "above_valence_edge_in_r2scan_ev": {"mean": 3.91, "standard_deviation": 0.1, "sites": 6}, "notes_on_hse06": ["At 1 of the 6 sites a carrier lies mainly on the film's atoms beyond the defect's first neighbours at charge −3, in a trap that the film has anyway or that the defect made."]}, {"charges": "−3/−4", "above_valence_edge_in_hse06_ev": {"mean": 4.01, "standard_deviation": 0.44, "sites": 6}, "below_conduction_edge_in_hse06_ev": {"mean": 0.87, "standard_deviation": 0.46, "sites": 6}, "above_valence_edge_by_site_in_hse06_ev": [3.24, 4.53, 4.09, 3.96, 3.92, 4.33], "above_valence_edge_where_all_carriers_are_on_or_beside_the_defect_in_hse06_ev": {"mean": 3.91, "standard_deviation": 0.4, "sites": 5}, "above_valence_edge_in_r2scan_ev": {"mean": 3.23, "standard_deviation": 0.4, "sites": 6}, "notes_on_hse06": ["At 1 of the 6 sites a carrier lies mainly on the film's atoms beyond the defect's first neighbours at charge −3, in a trap that the film has anyway or that the defect made."]}, {"charges": "0/−2", "above_valence_edge_in_hse06_ev": {"mean": 1.89, "standard_deviation": 0.19, "sites": 6}, "below_conduction_edge_in_hse06_ev": {"mean": 2.99, "standard_deviation": 0.18, "sites": 6}, "above_valence_edge_by_site_in_hse06_ev": [1.86, 1.64, 1.75, 1.92, 2.03, 2.16], "above_valence_edge_where_all_carriers_are_on_or_beside_the_defect_in_hse06_ev": {"mean": 1.84, "standard_deviation": 0.15, "sites": 5}, "above_valence_edge_in_r2scan_ev": {"mean": 1.07, "standard_deviation": 0.19, "sites": 6}, "notes_on_hse06": ["At 1 of the 6 sites a carrier lies mainly on the film's atoms beyond the defect's first neighbours at charge 0, in a trap that the film has anyway or that the defect made."]}, {"charges": "−2/−4", "above_valence_edge_in_hse06_ev": {"mean": 4.38, "standard_deviation": 0.2, "sites": 6}, "below_conduction_edge_in_hse06_ev": {"mean": 0.5, "standard_deviation": 0.21, "sites": 6}, "above_valence_edge_by_site_in_hse06_ev": [4.02, 4.62, 4.4, 4.42, 4.37, 4.47], "above_valence_edge_in_r2scan_ev": {"mean": 3.57, "standard_deviation": 0.18, "sites": 6}}], "vertical_levels": [{"from_charge": "−1", "to_charge": "−2", "above_valence_edge_in_hse06_ev": {"mean": 3.32, "standard_deviation": 0.14, "sites": 5}, "below_conduction_edge_in_hse06_ev": {"mean": 1.57, "standard_deviation": 0.08, "sites": 5}, "above_valence_edge_by_site_in_hse06_ev": [3.29, 3.39, 3.15, 3.52, 3.24, null], "notes_on_hse06": ["At 1 of the 6 sites there is no value, as a carrier lay away from the defect, the orbital nearest the gap wasn't the defect's, the changed state wasn't found on it, or a calculation failed. The mean leaves such sites out."]}, {"from_charge": "−2", "to_charge": "−1", "above_valence_edge_in_hse06_ev": {"mean": 0.12, "sites": 1}, "below_conduction_edge_in_hse06_ev": {"mean": 4.77, "sites": 1}, "above_valence_edge_by_site_in_hse06_ev": [null, null, null, null, 0.12, null], "notes_on_hse06": ["At 5 of the 6 sites there is no value, as a carrier lay away from the defect, the orbital nearest the gap wasn't the defect's, the changed state wasn't found on it, or a calculation failed. The mean leaves such sites out."]}, {"from_charge": "−3", "to_charge": "−2", "above_valence_edge_in_hse06_ev": {"mean": 2.93, "standard_deviation": 0.38, "sites": 5}, "below_conduction_edge_in_hse06_ev": {"mean": 1.97, "standard_deviation": 0.44, "sites": 5}, "above_valence_edge_by_site_in_hse06_ev": [3.54, null, 3.05, 2.67, 2.7, 2.67], "notes_on_hse06": ["At 1 of the 6 sites there is no value, as a carrier lay away from the defect, the orbital nearest the gap wasn't the defect's, the changed state wasn't found on it, or a calculation failed. The mean leaves such sites out."]}, {"from_charge": "−3", "to_charge": "−4", "above_valence_edge_in_hse06_ev": {"mean": 5.15, "standard_deviation": 0.14, "sites": 4}, "below_conduction_edge_in_hse06_ev": {"mean": -0.25, "standard_deviation": 0.19, "sites": 4}, "above_valence_edge_by_site_in_hse06_ev": [null, null, 5.18, 5.15, 4.98, 5.31], "notes_on_hse06": ["At 2 of the 6 sites there is no value, as a carrier lay away from the defect, the orbital nearest the gap wasn't the defect's, the changed state wasn't found on it, or a calculation failed. The mean leaves such sites out.", "At 4 of the 6 sites it lies within the conduction band."]}, {"from_charge": "−4", "to_charge": "−3", "above_valence_edge_in_hse06_ev": {"mean": 2.68, "standard_deviation": 0.5, "sites": 6}, "below_conduction_edge_in_hse06_ev": {"mean": 2.21, "standard_deviation": 0.49, "sites": 6}, "above_valence_edge_by_site_in_hse06_ev": [1.74, 3.02, 2.57, 2.75, 2.84, 3.13]}], "u_by_charge_in_hse06_ev": {"−3": {"mean": -0.86, "standard_deviation": 0.46, "sites": 5}}, "states_in_hse06": [{"charge": "0", "sites_by_where_its_carriers_lie": {"on or beside the defect": 5, "some trapped elsewhere in the film": 1}, "sites_where_it_is_the_lowest_of_the_charges_tried_somewhere_in_the_gap": 6, "sites_by_unpaired_electrons": {"0": 6}, "sites_with_a_new_bond_between_anions": {"O–O": 6}, "the_guests_spin_and_bonds_are_of": "the 5 of these sites with no carrier elsewhere", "bonds_of_the_added_In": {"O": {"mean_number": 5.4, "mean_length_angstrom": 2.16}}, "formation_energy_in_r2scan_ev": {"mean": 7.26, "standard_deviation": 0.39, "sites": 6}}, {"charge": "−1", "sites_by_where_its_carriers_lie": {"on or beside the defect": 5, "some trapped elsewhere in the film": 1}, "sites_where_it_is_the_lowest_of_the_charges_tried_somewhere_in_the_gap": 0, "sites_by_unpaired_electrons": {"1": 6}, "sites_by_element_with_most_spin": {"O": 6}, "the_guests_spin_and_bonds_are_of": "the 5 of these sites with no carrier elsewhere", "spin_on_the_added_In_where_the_state_has_unpaired_electrons": {"mean": 0.0, "standard_deviation": 0.0, "sites": 5}, "bonds_of_the_added_In": {"O": {"mean_number": 5.4, "mean_length_angstrom": 2.13}}, "formation_energy_in_r2scan_ev": {"mean": 8.7, "standard_deviation": 0.15, "sites": 6}}, {"charge": "−2", "sites_where_it_is_the_lowest_of_the_charges_tried_somewhere_in_the_gap": 6, "sites_by_unpaired_electrons": {"0": 6}, "bonds_of_the_added_In": {"O": {"mean_number": 5.2, "mean_length_angstrom": 2.13}}, "formation_energy_in_r2scan_ev": {"mean": 9.41, "standard_deviation": 0.21, "sites": 6}}, {"charge": "−3", "sites_by_where_its_carriers_lie": {"on or beside the defect": 5, "some trapped elsewhere in the film": 1}, "sites_where_it_is_the_lowest_of_the_charges_tried_somewhere_in_the_gap": 0, "sites_by_unpaired_electrons": {"1": 6}, "sites_by_element_with_most_spin": {"In": 5, "Ta": 1}, "the_guests_spin_and_bonds_are_of": "the 5 of these sites with no carrier elsewhere", "spin_on_the_added_In_where_the_state_has_unpaired_electrons": {"mean": 0.49, "standard_deviation": 0.06, "sites": 5}, "bonds_of_the_added_In": {"O": {"mean_number": 3.6, "mean_length_angstrom": 2.2}}, "formation_energy_in_r2scan_ev": {"mean": 13.31, "standard_deviation": 0.3, "sites": 6}}, {"charge": "−4", "sites_by_where_its_carriers_lie": {"on or beside the defect": 6}, "sites_where_it_is_the_lowest_of_the_charges_tried_somewhere_in_the_gap": 6, "sites_by_unpaired_electrons": {"0": 6}, "bonds_of_the_added_In": {"O": {"mean_number": 3.0, "mean_length_angstrom": 2.27}, "Ta": {"mean_number": 0.8, "mean_length_angstrom": 3.0}}, "formation_energy_in_r2scan_ev": {"mean": 16.54, "standard_deviation": 0.35, "sites": 6}}], "film": {"cells": 6, "atoms_in_a_cell": {"O": 75, "Ta": 30}, "atoms_of_all_its_cells_by_number_of_bonds_in_r2scan": {"O": {"2": 305, "3": 144, "4": 1}, "Ta": {"4": 2, "5": 50, "6": 109, "7": 18, "8": 1}}, "density_in_r2scan_rvv10_g_per_cm3": 7.66, "static_dielectric_constant_in_r2scan": 22.49, "electronic_dielectric_constant_in_r2scan": 4.44, "gap_in_hse06_ev": 4.88, "gap_in_r2scan_ev": 3.78, "cells_found_to_trap_one_hole_stably_with_nothing_added_in_hse06": "6 of 6", "level_of_that_hole_above_valence_edge_in_hse06_ev": {"mean": 1.01, "standard_deviation": 0.08, "sites": 6}, "cells_found_to_trap_one_electron_stably_with_nothing_added_in_hse06": "6 of 6", "level_of_that_electron_above_valence_edge_in_hse06_ev": {"mean": 4.6, "standard_deviation": 0.14, "sites": 6}}, "run_times": ["a batch of r²SCAN relaxations in our DFT code, 167 runs (105 atoms): 13 to 786 s each on 16 vCPUs (AMD EPYC, Intel Xeon).", "a batch of HSE06 relaxations in our DFT code, 56 runs (105 atoms): 47 to 1,450 s each on 16 vCPUs (AMD EPYC).", "a batch of HSE06 single points in our DFT code, 6 runs (105 atoms): 110 to 260 s each on 16 vCPUs (AMD EPYC)."]}